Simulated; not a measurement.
{"formula": "C10H12N2O8S2", "space_group": "P-1", "property": "orbital make-up of the electronic states", "method": {"name": "r²SCAN+rVV10, with Löwdin's projections of the states", "program": "our DFT code", "known_error": "In our tests on 61 crystals, our DFT code and VASP agreed within 0.05 eV on a centre and 1 point on a share nine times in ten, but another choice of orbitals often changes a share by 10 to 60% of itself, and typically moves a centre by 0.1 eV, or by 0.3 for an early metal's d and 0.7 for a metal's p."}, "notes": ["Our DFT code projects the states on free atoms' orbitals, made orthogonal by Löwdin's method, and our own script averages over energy, so counts and shares are approximate.", "A shell's centre is the mean energy of the middle 80% of its filled states, over all its element's atoms, and its marks are the means around their 10% and 90% points. Its count includes its share of the bonds, so a formally empty shell has one too.", "Energies are from the valence-band top, and states are counted down to −12 eV. A shell may have gaps between its marks, so its centre is a mean and needn't be a level. Weight in a distant band can pull a mark far out, and the centre too.", "The shares of the highest filled and the lowest empty state are means over any states that are degenerate with them. Those within 0.3 eV can differ, since a flatter band nearby can outweigh that state.", "The rest of the states lies in shells that aren't named, such as most elements' outer s, or in no orbital, as between the atoms.", "The remaining notes are on the crystal's structure and ground state.", "In a crystal of molecules, the gap in r²SCAN+rVV10 was typically 35 to 45% narrower than by G₀W₀ in our tests."], "caution": "Some of these results are doubtful; see the notes after them.", "structure": {"cell": {"a": 6.837, "b": 6.81, "c": 7.863, "alpha": 71.51, "beta": 87.27, "gamma": 78.82}, "sites": [["C", "2i", 0.0399, 0.2384, 0.0243], ["C", "2i", 0.0487, 0.2567, 0.3684], ["C", "2i", 0.1209, 0.782, 0.6964], ["C", "2i", 0.125, 0.7923, 0.8699], ["C", "2i", 0.2104, 0.2847, 0.2578], ["H", "2i", 0.048, 0.2351, 0.8874], ["H", "2i", 0.0555, 0.2644, 0.5033], ["H", "2i", 0.2494, 0.804, 0.6114], ["H", "2i", 0.2552, 0.8212, 0.9233], ["H", "2i", 0.3201, 0.3072, 0.006], ["H", "2i", 0.3477, 0.3165, 0.2958], ["O", "2i", 0.2419, 0.7907, 0.2892], ["O", "2i", 0.4349, 0.092, 0.7574], ["O", "2i", 0.4521, 0.4063, 0.5291], ["O", "2i", 0.4865, 0.392, 0.8457], ["N", "2i", 0.2005, 0.2768, 0.0904], ["S", "2i", 0.4548, 0.7399, 0.2697]], "relaxed_in": "r²SCAN+rVV10", "starting_structure": "a measured one from the Crystallography Open Database"}, "values": {"filled_shells": {"C 2p": {"electrons_per_atom": 2.8, "centre_eV": -4.43, "lower_mark_eV": -9.4, "upper_mark_eV": -0.9}, "H 1s": {"electrons_per_atom": 0.7, "centre_eV": -5.69, "lower_mark_eV": -10.1, "upper_mark_eV": -2.9}, "O 2p": {"electrons_per_atom": 4.7, "centre_eV": -2.78, "lower_mark_eV": -6.9, "upper_mark_eV": -0.2}, "N 2p": {"electrons_per_atom": 3.5, "centre_eV": -6.2, "lower_mark_eV": -10.7, "upper_mark_eV": -1.8}, "S 3p": {"electrons_per_atom": 1.3, "centre_eV": -5.76, "lower_mark_eV": -8.4, "upper_mark_eV": -3.1}}, "shares_within_0.3_eV_of_the_valence_band_top_percent": {"O 2p": 96, "C 2p": 2, "N 2p": 1, "the rest": 1}, "shares_within_0.3_eV_of_the_conduction_band_bottom_percent": {"C 2p": 74, "N 2p": 22, "the rest": 4}, "shares_of_the_highest_filled_state_percent": {"O 2p": 96, "C 2p": 3, "the rest": 1}, "shares_of_the_lowest_empty_state_percent": {"C 2p": 77, "N 2p": 19, "the rest": 4}}, "ground_state": {"method": "r²SCAN+rVV10", "program": "our DFT code", "energy_above_hull_meV_per_atom": 291, "magnetic_order": "none"}, "notes_on_the_results": {"notes": ["What a shell has below the lowest energy that is counted, as in the 2s bands of N, O and F, is left out, so its count can be short. That limit may run through a band here, so the marks and centres of H 1s and N 2p may depend on it."]}, "run_times": {"this_property": ["Our DFT code, r²SCAN+rVV10 single point with density of states (34 atoms, 4×4×4 k-mesh, 648-point k-mesh for the density of states): 64 s on 16 vCPUs (AMD EPYC)."]}}